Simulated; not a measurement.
{"formula": "RbAlCrF6", "space_group": "Imma", "property": "band gap", "method": {"name": "HSE06, without phonons or spin–orbit coupling", "program": "dft", "known_error": "In our tests on 44 magnetic insulators of 3d metals, HSE06 missed the measured gap, mostly an edge of absorption, by 0.7 eV on average, and was usually too wide."}, "notes": ["Excitations within a partly filled d shell can absorb light far below this gap.", "The remaining notes are on the crystal's structure and ground state.", "r²SCAN+U can choose the wrong magnetic order, or give one to a crystal that really has none."], "caution": "The crystal's structure or ground state is in some doubt; see the notes after the results.", "structure": {"cell": {"a": 7.098, "b": 7.209, "c": 10.043}, "sites": [["Rb", "4e", 0, 0.25, 0.6488], ["Al", "4a", 0, 0, 0], ["Cr", "4c", 0.25, 0.25, 0.25], ["F", "4e", 0, 0.25, 0.3357], ["F", "4e", 0, 0.25, 0.9869], ["F", "16j", 0.1785, 0.0103, 0.1264]], "relaxed_in": "r²SCAN+U (U = 1 eV on Cr)", "starting_structure": "a calculated one from the Alexandria database"}, "values": {"band_gap_eV": 3.67, "gap_type": "direct", "valence_top_at": "Γ", "conduction_bottom_at": "Γ", "least_direct_gap_eV": 3.67, "sizes_of_the_largest_moments_within_atomic_spheres_μB": {"Cr": 3.15}}, "ground_state": {"method": "r²SCAN+U", "program": "dft", "energy_above_hull_meV_per_atom": 10, "band_gap_eV": 1.79, "magnetic_order": "ferromagnetic", "kind_of_order_is_decided_in_this_method": false}, "notes_on_the_results": {"notes": ["Both edges belong to the majority spin.", "The remaining notes are on the crystal's structure and ground state.", "The lowest calculated mixture of competing phases rests on the fitted energy of Cr, with which that metal's compounds are usually off by 0.1 eV for each of its atoms, and seldom by over 0.3. Alloys and other metal-rich compounds of Cr are left out in r²SCAN+U, and one of them might lower the mixture.", "The magnetic order is undecided, since the lowest states are too close to rank with confidence.", "The gap depends on the order: in r²SCAN+U and on the same k-points, another state, with opposed spins and no net moment, has a gap that is 0.05 eV wider."]}, "run_times": {"this_property": ["HSE06 single point with band energies (18 atoms, 3×3×3 k-mesh, bands at 5 k-points, spin-polarised): 38 s on 16 vCPUs (Intel Xeon)."]}}